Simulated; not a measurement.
{"formula": "Rh2PtIn", "space_group": "I4/mmm", "property": "optical response and colour of a metal", "method": {"name": "r²SCAN", "program": "dft", "known_error": "In our tests on 21 metals, its reflectance near 633 nm missed the measured one by 4 percentage points in the median, but by 19 to 28 in copper, TiN and AuAl₂, and in an earlier test by 38 in VN."}, "notes": ["The spectrum is that of independent particles, without local fields or spin–orbit coupling. The free electrons' damping isn't calculated, but taken as 0.1 eV. The transitions between bands are smeared by 0.1 eV, and their lifetimes, which would smooth peaks and dips, are left out.", "A reflectance is a flat surface's at normal incidence, and the colour is that of its mirror reflection in daylight. They and ε are means over polarisations. The film is free-standing and has that mean ε, and the sunlight is AM1.5G. The sphere is far smaller than the wavelength, and a value for a range is a mean over photon energy.", "These are the figures of the magnetic order that is given, and can change much with that order. The plasma energy and colour can be far off if the moments are false.", "The lowest plasmon is taken as the first energy at which ε₁ rises through zero with an ε₂ under 2, or under 5 if that zero is sharp. The strongest peak of energy loss can lie far higher. Over 8 eV ε₁ often grazes zero, so the plasmon can be many eV wide, and another zero could have counted. Its energy hasn't been tested against measurement.", "The remaining notes are on the crystal's structure and ground state.", "The magnetic orders were compared without spin–orbit coupling, which is strong on Rh, and can change which is lowest."], "caution": "The crystal's structure or ground state is in some doubt; see the notes after the results.", "structure": {"cell": {"a": 4.039, "c": 7.6}, "sites": [["Rh", "4d", 0, 0.5, 0.25], ["Pt", "2a", 0, 0, 0], ["In", "2b", 0, 0, 0.5]], "relaxed_in": "r²SCAN", "starting_structure": "a calculated one from the Alexandria database"}, "values": {"unscreened_plasma_energy_of_free_electrons_eV": 3.87, "least_unscreened_plasma_energy_over_polarisations_eV": 3.81, "polarisation_of_plasmon_and_onset": "none, as they are those of the mean ε", "lowest_plasmon_eV": 20.7, "interband_onset_eV": null, "reflectance_percent": {"450 nm": 60, "550 nm": 65, "633 nm": 66, "650 nm": 65}, "permittivity_at_633_nm": {"ε1": -9.0, "ε2": 33}, "interband_ε2": {"0.5 eV": 78, "0.75 eV": 58, "1 eV": 54, "1.25 eV": 44, "1.5 eV": 38, "2 eV": 31, "3 eV": 15, "5 eV": 5.4}, "plasmonic_quality_−ε1/ε2_at_633_nm": 0.28, "colour_CIELAB": {"L*": 85, "a*": -1, "b*": 4, "C*": 4}, "sunlight_absorbed_by_an_opaque_piece_percent": 34, "daylight_through_a_10_nm_film_percent": 16, "width_of_hyperbolic_range_eV": 0.0, "absorption_of_a_small_sphere_in_water_um2_per_um3": {"400 to 700 nm": 13, "700 to 1350 nm": 3.5}, "mean_interband_ε2_from_800_to_2500_nm": 53}, "ground_state": {"method": "r²SCAN", "program": "dft", "energy_above_hull_meV_per_atom": 71, "magnetic_order": "ferromagnetic"}, "notes_on_the_results": {"notes": ["The free electrons' plasma energy is 3.87 eV (3.9 across c and 3.8 along c). The mean ε₁ first rises through zero at 0.94 eV, but with an ε₂ of 55 that is too damped to count as a plasmon. The lowest zero that is sharp, or has little loss, is the plasmon at 20.70 eV.", "The mean ε₂ of the transitions between bands is already over 1 at 0.3 eV, the lowest energy that is looked at, so no onset is given. A clear window, in which it stays under 1 just above the plasmon, is looked for only where the plasmon lies under 5 eV.", "At 633 nm, depending on the polarisation, it reflects 64% across c and 70% along c, a contrast of 6 points.", "The absorption of a small sphere of it in water has no strong, clear peak between 0.5 and 5 eV, but rises to 93 μm² per μm³ by 5 eV. The sphere's plasmon needs ε₁ near −3.5 and a small ε₂.", "From 0.79 eV to 1.62 eV, ε₁ is negative for one polarisation and positive for another, and that is the widest of several such stretches. But to count as hyperbolic it has to be larger in size than ε₂ in both, and no such range is 0.05 eV wide. Within that stretch it comes nearest at 1.24 eV, where ε is −10 + 46i across c and 6.0 + 43i along c.", "The remaining notes are on the crystal's structure and ground state.", "DFT often gives a metal weak moments that the real one lacks, so this one's may not be real.", "Spin–orbit coupling takes the ground state's density of states at the Fermi level from 0.96 to 1.21 per eV per atom. So large a change may come from a sharp peak, and is then unreliable.", "Spin–orbit coupling takes the ground state's largest spin moment from 0.33 to 0.20 μB."]}, "run_times": {"this_property": ["r²SCAN single point with independent-particle optics (4 atoms, 3,456 k-points, 70 bands, k·p interpolation between the k-points, spin-polarised): 3.4 min on 4 vCPUs (Intel Xeon)."]}}